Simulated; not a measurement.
{"series": "elimination from an adsorbed fragment, as the face changes (reaction: SiH₃* + H* → SiH₂* + H₂(g); crystal: 4H-SiC; cover of the other sites: H; site: an atom of a step's edge and the lower terrace's nearest)", "what_changes": "the face", "about": "These values are gathered from the members' own records, and the series may have further members that aren't given here. A pair of members is compared in the methods that have both. The methods disagree on it if two put it in opposite orders, each by more than any stated margin, and it's otherwise too close to tell if one is within that margin. Signs are counted likewise. A percentage is null where the mean size is within the margin. Agreement between methods doesn't show that they're right.", "quantities": [{"quantity": "the barrier from the lowest earlier minimum on the surface to the saddle, in eV", "methods_and_checks": [{"for": ["(000-1) with bilayer steps, at an atom of a step's edge and the lower terrace's nearest (Si–SiH₃ and C–H)"], "about": "Plane-wave PAW DFT on slabs in the DFT code, with no zero-point terms. A learned potential proposed the structures, r²SCAN+rVV10 converged them, and any other method is a single point on those. This sort of step hasn't been checked against measurements. Where 17 of our saddles' energies from the gas were set against experiments, mostly for small molecules on silicon and metals, r²SCAN+rVV10 was off by 0.38 eV on average (70% of their mean size), and too low in 16. On the same structures the error was 0.30 eV (55%) in rev-vdW-DF2, 0.28 eV (51%) in RPBE. RPBE has no dispersion term, so can put a state that dispersion binds, as it does a large adsorbed molecule, far too high. The methods' agreement is therefore also counted without it. A value “on a cluster” is a hybrid's on the slab, corrected to the named method on a cluster that is cut from it, and so isn't independent of that hybrid's."}, {"for": ["(0001) with bilayer steps, at an atom of a step's edge and the lower terrace's nearest (C–SiH₃ and Si–H)"], "about": "Plane-wave PAW DFT on slabs in the DFT code, with no zero-point terms. A learned potential proposed the structures, r²SCAN+rVV10 converged them, and any other method is a single point on those. This sort of step hasn't been checked against measurements. Where 17 of our saddles' energies from the gas were set against experiments, mostly for small molecules on silicon and metals, r²SCAN+rVV10 was off by 0.38 eV on average (70% of their mean size), and too low in 16. On the same structures the error was 0.30 eV (55%) in rev-vdW-DF2, 0.28 eV (51%) in RPBE. RPBE has no dispersion term, so can put a state that dispersion binds, as it does a large adsorbed molecule, far too high. The methods' agreement is therefore also counted without it."}], "members": [{"member": "(000-1) with bilayer steps, at an atom of a step's edge and the lower terrace's nearest (Si–SiH₃ and C–H)", "r²SCAN+rVV10": 3.1, "CCSD(T) on a cluster": 3.34, "HSE06-D3(BJ)": 3.08, "rev-vdW-DF2": 2.97, "RPBE": 3.11, "ωB97M-V": 3.35}, {"member": "(0001) with bilayer steps, at an atom of a step's edge and the lower terrace's nearest (C–SiH₃ and Si–H)", "note": "Its own record lists a doubt.", "r²SCAN+rVV10": 2.87, "HSE06-D3(BJ)": 2.91, "rev-vdW-DF2": 2.73, "RPBE": 2.72, "ωB97M-V": 3.23}], "agreement": {"margin": 0.03, "all methods but CCSD(T) on a cluster and RPBE": {"on_each_member's_sign": {"agree": 2, "disagree": 0}, "on_each_pair's_order": {"agree": 1, "disagree": 0}}, "all methods": {"on_each_member's_sign": {"agree": 2, "disagree": 0}, "on_each_pair's_order": {"agree": 1, "disagree": 0}}, "HSE06-D3(BJ) against r²SCAN+rVV10": {"on_each_member's_sign": {"agree": 2, "disagree": 0}, "on_each_pair's_order": {"agree": 1, "disagree": 0}, "mean_difference": 0.01, "mean_absolute_difference_as_percent_of_the_mean_size": 1.0, "mean_absolute_difference_in_changes_between_members_as_percent_of_their_mean_size": 26.1}, "rev-vdW-DF2 against r²SCAN+rVV10": {"on_each_member's_sign": {"agree": 2, "disagree": 0}, "on_each_pair's_order": {"agree": 1, "disagree": 0}, "mean_difference": -0.135, "mean_absolute_difference_as_percent_of_the_mean_size": 4.5, "mean_absolute_difference_in_changes_between_members_as_percent_of_their_mean_size": 4.3}, "ωB97M-V against r²SCAN+rVV10": {"on_each_member's_sign": {"agree": 2, "disagree": 0}, "on_each_pair's_order": {"agree": 1, "disagree": 0}, "mean_difference": 0.305, "mean_absolute_difference_as_percent_of_the_mean_size": 10.2, "mean_absolute_difference_in_changes_between_members_as_percent_of_their_mean_size": 47.8}, "RPBE against r²SCAN+rVV10": {"on_each_member's_sign": {"agree": 2, "disagree": 0}, "on_each_pair's_order": {"agree": 1, "disagree": 0}, "mean_difference": -0.07, "mean_absolute_difference_as_percent_of_the_mean_size": 2.7, "mean_absolute_difference_in_changes_between_members_as_percent_of_their_mean_size": 69.6}}}, {"quantity": "the largest rise on the whole way from the reactants to the products, any desorption included, in eV", "methods_and_checks": [{"for": ["(000-1) with bilayer steps, at an atom of a step's edge and the lower terrace's nearest (Si–SiH₃ and C–H)"], "about": "Plane-wave PAW DFT on slabs in the DFT code, with no zero-point terms. A learned potential proposed the structures, r²SCAN+rVV10 converged them, and any other method is a single point on those. This sort of step hasn't been checked against measurements. Where 17 of our saddles' energies from the gas were set against experiments, mostly for small molecules on silicon and metals, r²SCAN+rVV10 was off by 0.38 eV on average (70% of their mean size), and too low in 16. On the same structures the error was 0.30 eV (55%) in rev-vdW-DF2, 0.28 eV (51%) in RPBE. RPBE has no dispersion term, so can put a state that dispersion binds, as it does a large adsorbed molecule, far too high. The methods' agreement is therefore also counted without it. A value “on a cluster” is a hybrid's on the slab, corrected to the named method on a cluster that is cut from it, and so isn't independent of that hybrid's."}, {"for": ["(0001) with bilayer steps, at an atom of a step's edge and the lower terrace's nearest (C–SiH₃ and Si–H)"], "about": "Plane-wave PAW DFT on slabs in the DFT code, with no zero-point terms. A learned potential proposed the structures, r²SCAN+rVV10 converged them, and any other method is a single point on those. This sort of step hasn't been checked against measurements. Where 17 of our saddles' energies from the gas were set against experiments, mostly for small molecules on silicon and metals, r²SCAN+rVV10 was off by 0.38 eV on average (70% of their mean size), and too low in 16. On the same structures the error was 0.30 eV (55%) in rev-vdW-DF2, 0.28 eV (51%) in RPBE. RPBE has no dispersion term, so can put a state that dispersion binds, as it does a large adsorbed molecule, far too high. The methods' agreement is therefore also counted without it."}], "members": [{"member": "(000-1) with bilayer steps, at an atom of a step's edge and the lower terrace's nearest (Si–SiH₃ and C–H)", "r²SCAN+rVV10": 3.1, "CCSD(T) on a cluster": 3.34, "HSE06-D3(BJ)": 3.08, "rev-vdW-DF2": 2.97, "RPBE": 3.11, "ωB97M-V": 3.35}, {"member": "(0001) with bilayer steps, at an atom of a step's edge and the lower terrace's nearest (C–SiH₃ and Si–H)", "note": "Its own record lists a doubt.", "r²SCAN+rVV10": 2.87, "HSE06-D3(BJ)": 2.91, "rev-vdW-DF2": 2.73, "RPBE": 2.72, "ωB97M-V": 3.23}], "agreement": {"margin": 0.03, "all methods but CCSD(T) on a cluster and RPBE": {"on_each_member's_sign": {"agree": 2, "disagree": 0}, "on_each_pair's_order": {"agree": 1, "disagree": 0}}, "all methods": {"on_each_member's_sign": {"agree": 2, "disagree": 0}, "on_each_pair's_order": {"agree": 1, "disagree": 0}}, "HSE06-D3(BJ) against r²SCAN+rVV10": {"on_each_member's_sign": {"agree": 2, "disagree": 0}, "on_each_pair's_order": {"agree": 1, "disagree": 0}, "mean_difference": 0.01, "mean_absolute_difference_as_percent_of_the_mean_size": 1.0, "mean_absolute_difference_in_changes_between_members_as_percent_of_their_mean_size": 26.1}, "rev-vdW-DF2 against r²SCAN+rVV10": {"on_each_member's_sign": {"agree": 2, "disagree": 0}, "on_each_pair's_order": {"agree": 1, "disagree": 0}, "mean_difference": -0.135, "mean_absolute_difference_as_percent_of_the_mean_size": 4.5, "mean_absolute_difference_in_changes_between_members_as_percent_of_their_mean_size": 4.3}, "ωB97M-V against r²SCAN+rVV10": {"on_each_member's_sign": {"agree": 2, "disagree": 0}, "on_each_pair's_order": {"agree": 1, "disagree": 0}, "mean_difference": 0.305, "mean_absolute_difference_as_percent_of_the_mean_size": 10.2, "mean_absolute_difference_in_changes_between_members_as_percent_of_their_mean_size": 47.8}, "RPBE against r²SCAN+rVV10": {"on_each_member's_sign": {"agree": 2, "disagree": 0}, "on_each_pair's_order": {"agree": 1, "disagree": 0}, "mean_difference": -0.07, "mean_absolute_difference_as_percent_of_the_mean_size": 2.7, "mean_absolute_difference_in_changes_between_members_as_percent_of_their_mean_size": 69.6}}}, {"quantity": "the reaction energy, in eV", "methods_and_checks": [{"for": ["(000-1) with bilayer steps, at an atom of a step's edge and the lower terrace's nearest (Si–SiH₃ and C–H)"], "about": "Plane-wave PAW DFT on slabs in the DFT code, with no zero-point terms. A learned potential proposed the structures, r²SCAN+rVV10 converged them, and any other method is a single point on those. This sort of step hasn't been checked against measurements. Where 17 of our saddles' energies from the gas were set against experiments, mostly for small molecules on silicon and metals, r²SCAN+rVV10 was off by 0.38 eV on average (70% of their mean size), and too low in 16. On the same structures the error was 0.30 eV (55%) in rev-vdW-DF2, 0.28 eV (51%) in RPBE. RPBE has no dispersion term, so can put a state that dispersion binds, as it does a large adsorbed molecule, far too high. The methods' agreement is therefore also counted without it. A value “on a cluster” is a hybrid's on the slab, corrected to the named method on a cluster that is cut from it, and so isn't independent of that hybrid's."}, {"for": ["(0001) with bilayer steps, at an atom of a step's edge and the lower terrace's nearest (C–SiH₃ and Si–H)"], "about": "Plane-wave PAW DFT on slabs in the DFT code, with no zero-point terms. A learned potential proposed the structures, r²SCAN+rVV10 converged them, and any other method is a single point on those. This sort of step hasn't been checked against measurements. Where 17 of our saddles' energies from the gas were set against experiments, mostly for small molecules on silicon and metals, r²SCAN+rVV10 was off by 0.38 eV on average (70% of their mean size), and too low in 16. On the same structures the error was 0.30 eV (55%) in rev-vdW-DF2, 0.28 eV (51%) in RPBE. RPBE has no dispersion term, so can put a state that dispersion binds, as it does a large adsorbed molecule, far too high. The methods' agreement is therefore also counted without it."}], "members": [{"member": "(000-1) with bilayer steps, at an atom of a step's edge and the lower terrace's nearest (Si–SiH₃ and C–H)", "r²SCAN+rVV10": 0.86, "CCSD(T) on a cluster": 0.86, "HSE06-D3(BJ)": 0.83, "rev-vdW-DF2": 0.75, "RPBE": 0.73, "ωB97M-V": 0.88}, {"member": "(0001) with bilayer steps, at an atom of a step's edge and the lower terrace's nearest (C–SiH₃ and Si–H)", "note": "Its own record lists a doubt.", "r²SCAN+rVV10": 0.72, "HSE06-D3(BJ)": 0.71, "rev-vdW-DF2": 0.59, "RPBE": 0.42, "ωB97M-V": 0.84}], "agreement": {"margin": 0.03, "all methods but CCSD(T) on a cluster and RPBE": {"on_each_member's_sign": {"agree": 2, "disagree": 0}, "on_each_pair's_order": {"agree": 1, "disagree": 0}}, "all methods": {"on_each_member's_sign": {"agree": 2, "disagree": 0}, "on_each_pair's_order": {"agree": 1, "disagree": 0}}, "HSE06-D3(BJ) against r²SCAN+rVV10": {"on_each_member's_sign": {"agree": 2, "disagree": 0}, "on_each_pair's_order": {"agree": 1, "disagree": 0}, "mean_difference": -0.02, "mean_absolute_difference_as_percent_of_the_mean_size": 2.5, "mean_absolute_difference_in_changes_between_members_as_percent_of_their_mean_size": 14.3}, "rev-vdW-DF2 against r²SCAN+rVV10": {"on_each_member's_sign": {"agree": 2, "disagree": 0}, "on_each_pair's_order": {"agree": 1, "disagree": 0}, "mean_difference": -0.12, "mean_absolute_difference_as_percent_of_the_mean_size": 15.2, "mean_absolute_difference_in_changes_between_members_as_percent_of_their_mean_size": 14.3}, "ωB97M-V against r²SCAN+rVV10": {"on_each_member's_sign": {"agree": 2, "disagree": 0}, "on_each_pair's_order": {"agree": 1, "disagree": 0}, "mean_difference": 0.07, "mean_absolute_difference_as_percent_of_the_mean_size": 8.9, "mean_absolute_difference_in_changes_between_members_as_percent_of_their_mean_size": 71.4}, "RPBE against r²SCAN+rVV10": {"on_each_member's_sign": {"agree": 2, "disagree": 0}, "on_each_pair's_order": {"agree": 1, "disagree": 0}, "mean_difference": -0.215, "mean_absolute_difference_as_percent_of_the_mean_size": 27.2, "mean_absolute_difference_in_changes_between_members_as_percent_of_their_mean_size": 121.4}}}]}